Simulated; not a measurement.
{"formula": "K2HgCl2F2", "space_group": "Pbam", "property": "orbital make-up of the electronic states", "method": {"name": "r²SCAN, with Löwdin's projections of the states", "program": "our DFT code", "known_error": "In our tests on 61 crystals, our DFT code and VASP agreed within 0.05 eV on a centre and 1 point on a share nine times in ten, but another choice of orbitals often changes a share by 10 to 60% of itself, and typically moves a centre by 0.1 eV, or by 0.3 for an early metal's d and 0.7 for a metal's p."}, "notes": ["Our DFT code projects the states on free atoms' orbitals, made orthogonal by Löwdin's method, and our own script averages over energy, so counts and shares are approximate.", "A shell's centre is the mean energy of the middle 80% of its filled states, over all its element's atoms, and its marks are the means around their 10% and 90% points. Its count includes its share of the bonds, so a formally empty shell has one too.", "What a shell has below the lowest energy that is counted, as in the 2s bands of N, O and F, is left out, so its count can be short.", "Energies are from the valence-band top, and states are counted down to −12 eV, or −17 for K 3p and Hg 5d. A shell may have gaps between its marks, so its centre is a mean and needn't be a level. Weight in a distant band can pull a mark far out, and the centre too.", "The shares of the highest filled and the lowest empty state are means over any states that are degenerate with them. Those within 0.3 eV can differ, since a flatter band nearby can outweigh that state.", "These states are calculated without spin–orbit coupling, which would split Hg 5d.", "The remaining notes are on the crystal's structure and ground state.", "The gap of a halide in r²SCAN is typically 25 to 35% too narrow, by our tests."], "caution": "Some of these results are doubtful; see the notes after them.", "structure": {"cell": {"a": 7.023, "b": 11.944, "c": 3.78}, "sites": [["K", "4g", 0.1202, 0.2915, 0], ["Hg", "2b", 0, 0, 0.5], ["Cl", "4g", 0.2448, 0.5445, 0], ["F", "4h", 0.0995, 0.8118, 0.5]], "relaxed_in": "r²SCAN", "starting_structure": "a calculated one, made by putting other elements into a structure from the Materials Project or the Crystallography Open Database and relaxing it with the learned potential PET-OMat"}, "values": {"filled_shells": {"K 3p": {"electrons_per_atom": 6.0, "centre_eV": -11.19, "lower_mark_eV": -11.3, "upper_mark_eV": -11.1}, "Hg 5d": {"electrons_per_atom": 10.0, "centre_eV": -4.78, "lower_mark_eV": -5.3, "upper_mark_eV": -2.4}, "Cl 3p": {"electrons_per_atom": 5.6, "centre_eV": -1.68, "lower_mark_eV": -4.0, "upper_mark_eV": -0.4}, "F 2p": {"electrons_per_atom": 5.8, "centre_eV": -1.75, "lower_mark_eV": -3.1, "upper_mark_eV": -1.0}}, "shares_within_0.3_eV_of_the_valence_band_top_percent": {"Cl 3p": 81, "Hg 5d": 15, "F 2p": 2, "the rest": 1}, "shares_within_0.3_eV_of_the_conduction_band_bottom_percent": {"Cl 3p": 17, "F 2p": 7, "the rest": 76}, "shares_of_the_highest_filled_state_percent": {"Cl 3p": 85, "Hg 5d": 15}, "shares_of_the_lowest_empty_state_percent": {"Cl 3p": 15, "F 2p": 6, "the rest": 80}}, "ground_state": {"method": "r²SCAN", "program": "our DFT code", "energy_above_hull_meV_per_atom": 6, "magnetic_order": "none"}, "notes_on_the_results": {"notes": ["The highest energy at which K 3p holds most of the states is −10.99 eV, and the next band begins 5.60 eV above that.", "The rest of the states lies in shells that aren't named, such as most elements' outer s, or in no orbital, as between the atoms. At the conduction-band bottom it is so large that the named shells are a poor description. Most metals' empty p shells aren't projected on, so their neighbours' counts and shares take in part of that weight.", "The remaining notes are on the crystal's structure and ground state.", "The crystal lies 6 meV per atom above another structure of this formula, one from Alexandria in space group I4/mmm."]}, "run_times": {"this_property": ["Our DFT code, r²SCAN single point with density of states (14 atoms, 84 k-points, 600-point k-mesh for the density of states): 13 s on 16 vCPUs (AMD EPYC)."]}}